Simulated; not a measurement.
{"formula": "BPO4", "space_group": "I-4", "property": "pair of antisites", "of": {"defect": "O and P on each other's sites", "ends_as": "another defect, in which an exchanged atom lies far from the site that it was given", "charge": 0}, "method": {"name": "r²SCAN supercell, relaxed in a fixed cell", "program": "dft", "known_error": "It wasn't checked against measurement; in our tests larger cells changed it by up to 0.52 eV, and may change it by more where the two atoms aren't neighbours or leave their sites."}, "notes": ["Two nearby atoms of unlike elements, from among O and P, were exchanged in a supercell of 96 atoms that repeats every 11.0 Å, and all atoms were relaxed in the fixed cell.", "Only the neutral defect was calculated, though in a crystal with a gap a charged one may cost less.", "The remaining notes are on the crystal's structure and ground state.", "The gap in r²SCAN is typically 20 to 30% too narrow, by our tests."], "caution": "Some of these results are doubtful; see the notes after them.", "structure": {"cell": {"a": 4.351, "c": 6.66}, "sites": [["B", "2a", 0, 0, 0], ["P", "2c", 0, 0.5, 0.25], ["O", "8g", 0.1387, 0.2414, 0.1231]], "relaxed_in": "r²SCAN", "starting_structure": "a measured one from the Crystallography Open Database"}, "values": {"energy_to_exchange_two_nearby_atoms_eV": 13.85}, "ground_state": {"method": "r²SCAN", "program": "dft", "energy_above_hull_meV_per_atom": 0, "magnetic_order": "none"}, "notes_on_the_results": {"notes": ["The cheapest pair that stays exchanged is O–P (3.39 Å), whose exchange takes 13.85 eV.", "The exchanged P ends 1.5 Å and the exchanged O ends 1.0 Å from the site that it was given, so the energy is that of what the swap turns into, and not of a plain pair of antisites. The distances that shorten by 0.4 Å or more, to under 3.6 Å, are 1 O–P from 3.16 to 1.58 Å, 1 O–P from 2.42 to 1.67 Å, 1 B–P from 4.38 to 2.76 Å, 1 O–P from 3.39 to 2.63 Å, 1 B–O from 2.74 to 2.30 Å, 1 O–P from 3.78 to 2.89 Å and 14 more, which may include new bonds. In all, 3 O and 1 P move by 0.6 to 1.5 Å.", "The crystal's gap in r²SCAN is 8.26 eV, and the swap leaves 2.0 electrons in it, about 0.4 eV above the valence band, and 2.0 electrons in it, about 1.0 eV above the valence band, and 2.0 electrons in it, about 2.5 eV above the valence band, and 2.0 electrons in it, about 2.9 eV above the valence band, and 2.0 empty states in it, about 6.5 eV above the valence band, and 4.0 empty states in it, about 7.4 eV above the valence band. Further empty levels lie down to about 0.2 eV under the conduction band, and further filled levels lie up to about 0.2 eV above the valence band.", "A learned potential (PET-OMat) gave DFT its first guesses, and found no other low minimum by pushing the atoms around this pair, leaving aside any in which it goes back. Also relaxed: O–P (3.12 Å), 0.17 eV higher. O–P (1.53 Å) doesn't count, since on relaxing one of the two atoms goes back to its own site. But the exchange of O–P (1.53 Å) then leaves another defect, with an atom of O 1.3 Å from the nearest O site. That takes only about 6.4 eV, on the relaxation's k-points and with no further check, so the crystal may disorder more easily than its swap suggests. The relaxation kept any symmetry that the pair has, which may be all that stops its atoms from going back."]}, "run_times": {"this_property": ["The learned potential PET-OMat, relaxations of a supercell with an antisite pair, 2 runs (96 atoms): 90 s (1 defect position) and 2.7 min (2 defect positions) on 16 vCPUs (AMD EPYC).", "r²SCAN relaxation in a fixed cell, 4 runs (96 atoms, 2×2×2 k-mesh): from 30 s (6 steps) to 90 s (24 steps) on 16 vCPUs, summing to 3.6 min.", "r²SCAN single point, 7 runs (96 atoms): from 21 s to 37 s (both of those: 2×2×2 k-mesh, spin-polarised) on 16 vCPUs, summing to 3.4 min.", "r²SCAN single point, 2 runs (6 atoms): 5 s (128 k-points) and 6 s (256 k-points) on 4 vCPUs (Intel Xeon).", "Together these used 3.0 vCPU-hours.", "Its runs, timed or not, include those on the perfect crystal."]}}